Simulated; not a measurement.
{"formula": "CuV2O6", "space_group": "C2/m", "property": "relaxed structure and formation energy", "method": {"name": "r²SCAN", "program": "dft", "known_error": "On oxides and halides in our tests, it missed measured formation enthalpies by 0.07 eV per atom and volumes by 1% on average. Its competing phases and elements may have used any of our builds. Put on one zero, their energies agreed within 0.13 meV per atom in nine of ten, but about one magnetic run in fifty ended in another state."}, "notes": ["The hull is built from a list of measured and predicted phases of these elements, in the same method. Most of those were relaxed by a learned potential and then loosely by DFT, which in a few left the potential's cell as it was.", "In our tests the cohesive energies of 22 transition metals missed by 0.4 eV per atom on average, and a compound carries its elements' errors in proportion.", "A label such as O1 counts that element's sites, in the structure's order.", "The formation energy is relative to fcc Cu, bcc V and O₂ molecules.", "The relaxed crystal is itself among the listed phases, one from the Materials Project.", "Its gap is called direct or indirect in the zone of the magnetic cell, which is twice as large as the crystal's primitive cell and folds its bands.", "r²SCAN can choose the wrong magnetic order, or give one to a crystal that really has none."], "caution": "Some of these results are doubtful; see the notes after them.", "values": {"formation_energy_eV_per_atom": -2.115, "energy_above_hull_meV_per_atom": 8, "cohesive_energy_eV_per_atom": 5.48, "band_gap_eV": 1.22, "gap_is_direct": false, "least_direct_gap_eV": 1.24, "density_g_per_cm3": 4.38, "volume_Å3_per_atom": 11.01, "magnetic_order": "antiferromagnetic", "kind_of_order_is_decided_in_this_method": true, "net_moment_μB_per_formula_unit": 0.0, "dimensions_of_bonding": 3, "is_polar": false, "nearest_neighbours_Å": {"V–O": 1.65, "Cu–O": 1.87}, "neighbours": {"Cu": "6 O (2 at 1.87 and 4 at 2.22 Å, the nearest two 180° apart) [CuO₆ octahedron, uneven bonds, angles 76 to 104°]", "V": "5 O at 1.65 to 2.07 Å [distorted VO₅ square pyramid; 1 more O at 2.78 Å]", "O1": "1 V at 1.69 Å and 1 Cu at 1.87 Å (V–O–Cu 134°)", "O2": "3 V (2 at 1.85 and 1 at 2.07 Å)", "O3": "1 V at 1.65 Å and 2 Cu at 2.22 Å"}, "shortest_distances_of_other_pairs_Å": {"V–V": 3.14, "Cu–V": 3.27, "Cu–Cu": 3.5}, "lowest_mixture_of_other_formulas": [{"formula": "Cu2V2O7", "space_group": "C2/c", "share_of_atoms": 0.611, "formation_energy_eV_per_atom": -1.888, "structure_is_from": "the Materials Project"}, {"formula": "V2O5", "space_group": "P4/n", "share_of_atoms": 0.389, "formation_energy_eV_per_atom": -2.478, "structure_is_from": "our own calculations"}], "energy_above_that_mixture_meV_per_atom": 3}, "structure": {"cell": {"a": 9.197, "b": 3.502, "c": 6.507, "beta": 109.03}, "sites": [["Cu", "2a", 0, 0, 0], ["V", "4i", 0.1985, 0, 0.6646], ["O", "4i", 0.0371, 0, 0.7337], ["O", "4i", 0.3034, 0, 0.4279], ["O", "4i", 0.3464, 0, 0.8919]], "relaxed_in": "r²SCAN", "before_relaxation": {"source": "a calculated one from the Alexandria database", "space_group": "C2/m", "cell": {"a": 9.549, "b": 3.615, "c": 6.763, "beta": 102.97}, "sites": [["Cu", "2a", 0, 0, 0], ["V", "4i", 0.2229, 0, 0.6805], ["O", "4i", 0.0652, 0, 0.7586], ["O", "4i", 0.2761, 0, 0.4047], ["O", "4i", 0.3617, 0, 0.8853]]}}, "notes_on_the_results": {"notes": ["DFT reaches this structure both by itself and after a learned potential has taken the relaxation's first steps. No distortion of lower symmetry was looked for, except any that an order of spins or orbitals brings, so the crystal may be unstable against one.", "In a separate calculation of its elastic constants at 0 K, a strain lowered the structure's energy, so it came out mechanically unstable. These values are for it undistorted.", "Through its 6 O, Cu shares edges with 2 Cu, and corners with 6 V. Through its 5 O, V shares edges with 2 V, and corners with 3 Cu and 2 V (V–O–V 142°).", "The crystal lies 8 meV per atom above another structure of this formula, one from the Materials Project in space group P-1. That structure has a formation energy of −2.122 eV per atom and 12.5 Å³ per atom, and is listed with 9 atoms in its primitive cell. On its own mesh of k-points, that structure's gap is 1.4 eV in r²SCAN (a full calculation may find another magnetic order, and a gap that differs by about 1 eV).", "The V₂O₅ in the mixture lies 12 meV per atom below a measured form, which is in space group Pmmn (COD 2020756).", "Without a U, the gap in r²SCAN of a compound with moments on an open d shell can be several times too narrow."]}, "run_times": {"relaxation_and_ground_state": ["The learned potential PET-OMat, first guess at the structure, which DFT may not use (9 atoms): 12 s on 4 vCPUs (AMD EPYC).", "r²SCAN single point, 14 runs: from 7 s (9 atoms, 108 k-points, light settings) to 22 s (9 atoms, 240 k-points, spin-polarised, light settings) on 4 vCPUs (AMD EPYC), summing to 3.0 min.", "r²SCAN single point, 9 runs (spin-polarised): from 9 s (18 atoms, 60 k-points, light settings) to 26 s (36 atoms, 36 k-points, light settings) on 16 vCPUs (AMD EPYC), summing to 2.1 min.", "r²SCAN relaxation, 4 runs (spin-polarised): from 7 s (9 atoms, 108 k-points, 2 steps) to 23 s (18 atoms, 54 k-points, 12 steps) on 16 vCPUs (AMD EPYC), summing to 58 s.", "r²SCAN relaxation, 2 runs (9 atoms, spin-polarised): 14 s (72 k-points, 2 steps) and 25 s (60 k-points, 11 steps) on 4 vCPUs (AMD EPYC).", "r²SCAN single point with band energies, 2 runs (18 atoms, 225 k-points, spin-polarised): 13 s (bands at 39 k-points) and 22 s (bands at 88 k-points) on 16 vCPUs (AMD EPYC).", "Together these used 74 vCPU-minutes."]}}